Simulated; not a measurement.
{"material": "amorphous Al₅₀Sr₃₈La₁₂ oxide", "family": "amorphous high-κ oxides", "design": {"base": "Al", "second": "La", "second_percent": 12, "third": "Sr", "third_percent": 38, "fourth": null, "fourth_percent": 0, "nitrogen": 0}, "nominal_atomic_percent": {"Al": 21.65, "La": 5.19, "O": 56.71, "Sr": 16.45}, "method": "One cell of this glass, which learned potentials quenched from the melt and DFT then relaxed. One cell's values scatter about the glass's. Springs kept the hot anions from pairing. So fast a quench leaves more disorder than a real glass has, and the composition may really crystallise or unmix. VASP then calculated the cells in r²SCAN+rVV10 at one k-point, without spin. A cell counts as relaxed if no force is over 0.15 eV/Å. A learned potential proposes how the ions follow a strain or a field, and directions in which it slides are pinned. That can leave one cell's modulus a fifth too high. The moduli are Voigt's averages, an upper bound. Neighbours are counted within 1.32 times the cation's usual distance to its three nearest anions, and their means are over the cations. The mean bond length averages each kind of bond's median. The formation energy is from the elements' crystals and molecules, whose runs had their own cutoff and k-meshes, with no correction. The electrons' responses are plain r²SCAN's. The spectrum is of independent electrons on a finer mesh, with the empty bands raised by HSE06's shift. Tauc's line is fitted where α is 30,000 to 200,000 per cm, and no gap is given where it ends well below the cells' lowest transitions. The index is at 633 nm, from ε∞ in a finite field, with that spectrum's dispersion.", "check_against_measurements": {"summary": "Against measurements on dense films and bulk glasses of oxides and oxynitrides, this method's mean error, and its root-mean-square error in a change, were: density 1% low and 5% (45 cases); Young's modulus 18% low and 21% (29 cases); index 1% high and 3% (34 cases); dielectric constant κ 3% low and 37% (76 cases); Tauc gap 13% low and 23% (31 cases, and 1 with no value). Over amorphous materials of all sorts, they were 1% high and 2% for 50 bond lengths, and 1% high and 13% for 53 coordination numbers. No formation energy or thermal conductivity was compared.", "properties": {"density": {"bar": "met", "least_change_taken_as_resolved": "12%"}, "Young's modulus": {"bar": "missed, with an error in a change of 21% (23% among films), against a bar of 11% and 64% for predicting no change", "least_change_taken_as_resolved": "26%"}, "refractive index": {"bar": "missed, with an error in a change of 4.1% among films, against a bar of 3.5% and 19% for predicting no change", "least_change_taken_as_resolved": "7%"}, "dielectric constant κ": {"bar": "missed, with an error in a change of 37% (45% among films), against a bar of 15% and 90% for predicting no change", "least_change_taken_as_resolved": "57%"}, "Tauc gap": {"bar": "missed, with an error in a change of 23%, against a bar of 9% and 39% for predicting no change", "least_change_taken_as_resolved": "26%"}, "mean bond length": {"bar": "missed, with an error in a change of 2.7% among films, against a bar of 2% and 22% for predicting no change", "least_change_taken_as_resolved": "4%"}, "mean coordination number": {"bar": "missed, with an error in a change of 13% (15% among films), against a bar of 10% and 69% for predicting no change", "least_change_taken_as_resolved": "17%"}}}, "atoms_in_the_cell": {"Al": 21, "La": 5, "O": 55, "Sr": 16}, "density_g_per_cm3": 4.064, "youngs_modulus_gpa": 78.429, "mean_coordination": 5.31, "mean_bond_length_angstrom": 2.272, "formation_energy_ev_per_atom": -3.288, "static_dielectric_constant": 12.34, "refractive_index": 1.749, "tauc_gap_ev": 5.21, "bulk_modulus_gpa": 61.506, "shear_modulus_gpa": 30.458, "electronic_dielectric_constant": 2.994, "hse06_gap_between_levels_at_gamma_ev": 4.618, "failures": [], "structure_from_the_learned_potential": {"cubic_cell_side_angstrom": 11.32, "positions_angstrom": {"Al": [[8.011, 6.315, 8.292], [7.273, 5.385, 11.198], [6.881, 3.74, 4.231], [6.276, 8.865, 6.832], [9.273, 8.975, 7.207], [5.782, 0.176, 7.619], [3.222, 5.217, 8.534], [1.03, 2.137, 4.015], [7.392, 0.847, 5.294], [3.485, 7.568, 6.329], [2.182, 9.105, 0.944], [9.241, 5.581, 2.819], [1.054, 8.995, 7.355], [1.074, 4.594, 2.054], [8.797, 0.594, 8.016], [10.965, 6.417, 8.05], [5.775, 3.624, 1.51], [11.224, 11.074, 1.9], [1.375, 7.507, 10.107], [7.004, 7.397, 1.373], [6.396, 0.955, 2.541]], "La": [[4.323, 6.68, 3.449], [5.475, 2.086, 10.145], [3.47, 5.13, 0.333], [3.101, 10.647, 9.167], [11.119, 11.238, 5.372]], "O": [[0.113, 2.424, 5.509], [4.003, 6.232, 7.35], [2.824, 9.067, 6.943], [7.725, 5.039, 7.153], [8.119, 5.957, 1.42], [5.211, 5.177, 1.95], [1.043, 10.915, 7.359], [4.44, 1.221, 7.958], [7.997, 8.723, 0.822], [6.998, 2.556, 5.525], [2.59, 6.958, 4.944], [4.399, 2.931, 0.726], [4.929, 0.163, 2.854], [6.972, 3.714, 0.198], [2.053, 0.837, 4.663], [0.058, 6.345, 9.758], [9.434, 7.334, 7.886], [5.095, 8.181, 5.672], [9.918, 1.715, 8.711], [1.34, 10.667, 0.943], [3.044, 8.875, 2.47], [9.152, 10.224, 8.487], [9.472, 7.093, 3.632], [8.876, 0.673, 6.249], [7.128, 0.849, 8.576], [1.531, 3.691, 3.481], [10.788, 9.16, 6.351], [0.95, 7.16, 7.183], [6.97, 0.833, 0.897], [8.336, 5.806, 9.927], [2.175, 4.056, 7.823], [6.464, 2.736, 2.83], [1.478, 3.818, 0.513], [1.797, 1.29, 9.708], [10.703, 5.111, 2.001], [6.282, 7.975, 2.823], [7.908, 9.018, 6.059], [1.07, 8.987, 9.186], [6.766, 7.498, 7.911], [7.768, 0.494, 3.605], [2.241, 5.933, 2.183], [4.397, 0.265, 10.818], [10.763, 4.809, 7.489], [6.08, 6.727, 11.313], [3.353, 8.945, 10.934], [4.547, 4.376, 9.386], [10.897, 9.943, 3.212], [0.05, 1.352, 2.73], [5.482, 9.833, 8.143], [6.08, 11.186, 5.927], [8.491, 4.377, 3.858], [5.81, 5.01, 4.738], [9.962, 0.068, 0.699], [0.956, 7.912, 0.496], [2.734, 6.416, 9.762]], "Sr": [[0.31, 3.586, 9.521], [4.917, 7.649, 9.406], [5.044, 9.888, 1.176], [9.347, 3.273, 6.505], [2.482, 1.523, 0.803], [11.248, 11.161, 9.788], [2.132, 1.758, 7.159], [8.034, 10.624, 10.773], [8.484, 9.357, 3.356], [9.094, 2.114, 1.769], [1.23, 5.004, 5.81], [0.764, 7.711, 3.358], [7.562, 6.629, 5.259], [3.808, 10.466, 4.632], [5.567, 4.113, 7.002], [9.969, 7.133, 0.149]]}}, "structure_relaxed_by_dft": {"cubic_cell_side_angstrom": 11.313, "positions_angstrom": {"Al": [[7.994, 6.311, 8.268], [7.241, 5.407, 11.197], [6.834, 3.721, 4.242], [6.28, 8.888, 6.811], [9.279, 8.958, 7.185], [5.794, 0.178, 7.623], [3.226, 5.221, 8.531], [1.04, 2.137, 4.014], [7.391, 0.829, 5.288], [3.492, 7.576, 6.34], [2.17, 9.088, 0.937], [9.215, 5.547, 2.822], [1.06, 8.993, 7.36], [1.049, 4.565, 2.063], [8.808, 0.588, 8.001], [10.959, 6.405, 8.035], [5.747, 3.63, 1.509], [11.224, 11.089, 1.896], [1.352, 7.5, 10.094], [7.015, 7.409, 1.406], [6.403, 0.963, 2.53]], "La": [[4.301, 6.683, 3.447], [5.501, 2.097, 10.138], [3.422, 5.112, 0.332], [3.121, 10.635, 9.161], [11.133, 11.239, 5.373]], "O": [[0.12, 2.419, 5.508], [4.01, 6.226, 7.341], [2.844, 9.062, 6.995], [7.692, 5.026, 7.136], [8.097, 5.949, 1.432], [5.162, 5.181, 1.932], [1.06, 10.907, 7.35], [4.46, 1.238, 7.947], [8.021, 8.739, 0.877], [6.959, 2.527, 5.527], [2.581, 6.993, 4.951], [4.385, 2.921, 0.713], [4.953, 0.137, 2.851], [6.949, 3.732, 0.208], [2.051, 0.824, 4.659], [0.039, 6.334, 9.747], [9.428, 7.31, 7.848], [5.081, 8.196, 5.668], [9.927, 1.715, 8.699], [1.343, 10.656, 0.94], [3.043, 8.863, 2.464], [9.163, 10.211, 8.466], [9.486, 7.069, 3.611], [8.883, 0.673, 6.232], [7.144, 0.856, 8.562], [1.559, 3.689, 3.496], [10.804, 9.142, 6.335], [0.968, 7.156, 7.202], [6.977, 0.866, 0.886], [8.296, 5.823, 9.913], [2.207, 4.045, 7.806], [6.425, 2.738, 2.831], [1.458, 3.793, 0.515], [1.817, 1.302, 9.683], [10.643, 4.985, 2.002], [6.282, 7.957, 2.867], [7.918, 9.008, 6.037], [1.045, 8.989, 9.189], [6.757, 7.496, 7.871], [7.776, 0.51, 3.595], [2.186, 5.932, 2.18], [4.434, 0.255, 10.801], [10.772, 4.798, 7.46], [6.082, 6.785, 0.014], [3.34, 8.929, 10.916], [4.558, 4.4, 9.396], [10.888, 9.962, 3.21], [0.068, 1.37, 2.718], [5.498, 9.832, 8.161], [6.103, 11.13, 5.938], [8.438, 4.376, 3.879], [5.746, 4.986, 4.74], [9.977, 0.123, 0.688], [0.934, 7.906, 0.492], [2.716, 6.409, 9.754]], "Sr": [[0.323, 3.555, 9.48], [4.918, 7.623, 9.391], [5.045, 9.868, 1.158], [9.328, 3.279, 6.493], [2.483, 1.513, 0.782], [11.252, 11.17, 9.77], [2.158, 1.751, 7.143], [8.059, 10.638, 10.791], [8.493, 9.355, 3.377], [9.102, 2.15, 1.778], [1.253, 4.998, 5.806], [0.755, 7.737, 3.387], [7.51, 6.621, 5.237], [3.818, 10.436, 4.611], [5.53, 4.089, 6.995], [9.957, 7.09, 0.172]]}}, "run_times": ["melt and quench on the learned potential PET-MAD-S 1.6 (with VASP's single points, to correct its pressure), 6 runs (97 atoms): 6,741 to 10,267 s each on 4 vCPUs (AMD EPYC).", "r²SCAN+rVV10 relaxation in VASP, 6 runs (97 atoms): 489 to 3,154 s each on 16 vCPUs (AMD EPYC).", "r²SCAN response to a field in VASP, 4 runs (97 atoms): 1,313 to 2,641 s each on 16 vCPUs (AMD EPYC, Intel Xeon).", "r²SCAN+rVV10 force constants in VASP, 4 runs (97 atoms): 547 to 868 s each on 16 vCPUs (AMD EPYC, Intel Xeon).", "r²SCAN+rVV10 elastic constants in VASP, 6 runs (97 atoms): 783 to 1,499 s each on 16 vCPUs (AMD EPYC, Intel Xeon).", "HSE06 levels in VASP, 4 runs (97 atoms): 207 to 307 s each on 16 vCPUs (AMD EPYC, Intel Xeon).", "r²SCAN optical spectrum in VASP, 4 runs (97 atoms): 556 to 1,161 s each on 16 vCPUs (AMD EPYC, Intel Xeon)."]}